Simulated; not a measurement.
{"formula": "K3BrF6", "space_group": "P2_1/c", "property": "effective masses", "method": {"name": "r²SCAN without spin–orbit coupling or phonons, as the bare bands' conductivity masses, averaged over each edge's carriers at 300 K", "program": "The DFT code and BoltzTraP2 26.3.1"}, "notes": ["A carrier's mass is the harmonic mean over directions.", "The distance to the next band is the least at one k-point, among the states within 0.1 eV of the edge.", "A density-of-states mass gives the effective density of states at 300 K, and can lie under the conductivity mass where a band isn't parabolic.", "Values are capped at 50 mₑ. A heavier mass is only rough, and the interpolation's noise can make it far too light.", "Coordinates of k are in the reciprocal axes of the conventional cell.", "The remaining notes are on the crystal's structure and ground state.", "The gap of a halide in r²SCAN is typically 25 to 35% too narrow, by our tests."], "caution": "Some of these results are doubtful; see the notes after them.", "structure": {"cell": {"a": 4.293, "b": 6.91, "c": 13.807, "beta": 110.6}, "sites": [["K", "2a", 0, 0, 0], ["K", "4e", 0.2763, 0.1562, 0.7392], ["Br", "2d", 0.5, 0, 0.5], ["F", "4e", 0.1444, 0.5087, 0.6934], ["F", "4e", 0.2863, 0.6254, 0.0833], ["F", "4e", 0.4931, 0.7585, 0.4311]], "relaxed_in": "r²SCAN", "starting_structure": "a calculated one from the Alexandria database"}, "values": {"electron_mass_mₑ": 34, "electron_masses_by_direction_mₑ": {"along b": 23, "at 2° from a": 25, "at 2° from the normal to the ab plane": "over 50"}, "electron_density_of_states_mass_mₑ": 23, "effective_density_of_conduction_states_at_300_K_per_cm3": 2.8e+21, "conduction_bottom_at": "zone-boundary point k = (0.5, 0, −1)", "distance_to_the_next_conduction_band_eV": 0.0, "hole_mass_mₑ": 44, "hole_masses_by_direction_mₑ": {"at 2° from a": 20, "along b": "over 50", "at 2° from the normal to the ab plane": "over 50"}, "hole_density_of_states_mass_mₑ": 23, "effective_density_of_valence_states_at_300_K_per_cm3": 2.7e+21, "valence_top_at": "zone-boundary point k = (0.5, 0, −1)", "distance_to_the_next_valence_band_eV": 0.0}, "ground_state": {"method": "r²SCAN", "program": "dft", "energy_above_hull_meV_per_atom": 46, "magnetic_order": "none"}, "notes_on_the_results": {"notes": ["Electrons, whose edge lies at the zone-boundary point k = (0.5, 0, −1): 22.8 mₑ along b, 24.9 at 2° from a and 210 at 2° from the normal to the ab plane, with a harmonic mean of 33.8. Their density-of-states mass, with all bands and valleys, is 23.1 mₑ. At the edge's own wavevector, the next band lies 0.01 eV higher. Among the states within 0.1 eV of the edge, that vertical distance falls to zero.", "Holes, whose edge lies at the zone-boundary point k = (0.5, 0, −1): 20.5 mₑ at 2° from a, 85 along b and 140 at 2° from the normal to the ab plane, with a harmonic mean of 44.4. Their density-of-states mass, with all bands and valleys, is 22.6 mₑ. At the edge's own wavevector, the next band lies 0.02 eV lower. Among the states within 0.1 eV of the edge, that vertical distance falls to zero.", "A check of the slopes at some points suggests that the interpolation makes the holes about 8% too heavy."], "on_the_method": {"known_error": "We have no test on bands as narrow as its electrons' and holes', whose masses depend strongly on the functional, and whose real carriers often hop as small polarons."}}, "run_times": {"this_property": ["r²SCAN single point with band energies, 4 runs (20 atoms, 24 k-points): from 8 s (bands at 44 k-points) to 50 s (bands at 320 k-points) on 16 vCPUs (Intel Xeon), summing to 2.0 min.", "BoltzTraP2, band interpolation and Boltzmann transport (20 atoms, 18 bands, 153 irreducible k-points): 6 s on 4 vCPUs (AMD EPYC).", "Together these used 32 vCPU-minutes."]}}